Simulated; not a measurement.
{"formula": "Al2GeO5", "space_group": "P-1", "property": "point defect", "of": {"defect": "F on O's site", "site": ["O", "2i", 0.3215, 0.1185, 0.3183]}, "method": {"name": "HSE06 supercell at one k-point, with the atoms held where r²SCAN left them after a search in PBEsol, and corrected for its size", "program": "VASP 6.6.1, with our DFT code for the band gap and the permittivities, and pydefect 0.10.1 for the correction"}, "notes": ["Only the nearest neighbours are listed, so longer bonds may be left out.", "The remaining notes are on the crystal's structure and ground state.", "The gap in r²SCAN is typically 20 to 30% too narrow, by our tests."], "caution": "Some of these results are doubtful; see the notes after them.", "structure": {"cell": {"a": 5.641, "b": 7.262, "c": 8.03, "alpha": 73.91, "beta": 89.86, "gamma": 78.86}, "sites": [["Al", "2i", 0.0446, 0.3177, 0.2971], ["Al", "2i", 0.1409, 0.9025, 0.3898], ["Al", "2i", 0.3392, 0.1078, 0.0885], ["Al", "2i", 0.4484, 0.7083, 0.6974], ["Ge", "2i", 0.2059, 0.7015, 0.066], ["Ge", "2i", 0.309, 0.2944, 0.6679], ["O", "2i", 0.048, 0.2918, 0.0597], ["O", "2i", 0.0583, 0.2833, 0.5475], ["O", "2i", 0.1367, 0.8826, 0.631], ["O", "2i", 0.1639, 0.8989, 0.159], ["O", "2i", 0.2519, 0.5117, 0.7326], ["O", "2i", 0.258, 0.4882, 0.2438], ["O", "2i", 0.3215, 0.1185, 0.3183], ["O", "2i", 0.3732, 0.1029, 0.8625], ["O", "2i", 0.4425, 0.7256, 0.4607], ["O", "2i", 0.4465, 0.7171, 0.9284]], "relaxed_in": "r²SCAN", "starting_structure": "a guess, made by putting other elements into another crystal's structure, and relaxing or resizing it with learned potentials"}, "values": {"host_band_gap_eV": 6.04, "stable_charges": null, "transition_levels": [{"charges": "+1/-1", "above_valence_band_eV": null, "below_conduction_band_eV": null}]}, "ground_state": {"method": "r²SCAN", "program": "our DFT code", "energy_above_hull_meV_per_atom": 0, "magnetic_order": "none"}, "notes_on_the_results": {"notes": ["Charges from +1 to −1 were calculated, in a supercell of 96 atoms whose images lie 9.8 Å apart. There, at one mean-value k-point, away from Γ, VASP relaxed 13 defect structures with PBEsol, and then, with r²SCAN, the best at each charge that the defect held. A relaxation stops, often at its first step in the second functional, once it is predicted to gain under 4 meV more in the first or 8 meV in the second, and that gain is counted. One that runs out of steps may have up to 50 meV left. The size correction (after Kumagai and Oba) uses a static permittivity of 8.0 to 9.1 by axis. Of three sites it is on the one that is lowest at a charge of +1, by 0.28 and 0.51 eV in PBEsol. Its other charges were started only there, and on another site its levels may differ. Of the ten sites that O has, only three were calculated.", "VASP then ran HSE06 on three of the defect's structures and on the perfect cell, with the atoms held. Those are the states that were stable in r²SCAN or might become so, and the hybrid hasn't tested any other charge. The valence-band top is the perfect cell's highest level, moved by r²SCAN's step from its k-point to the true top, and the gap of 6.0 eV is HSE06's by our DFT code.", "As the Fermi level rises through the gap, the defect's charge seems to go from +1 to −1. (+1/−1) isn't settled: at a charge of 0, the study in r²SCAN, with self-interaction taken out, traps its electron, and the hybrid binds it less than that study does, and by under 0.6 eV if at all, on a structure from that study. Whatever that state's energy, the charges +1 and −1 cross 5.45 eV above the valence-band top and 0.58 eV below the conduction-band bottom, so the donor level is at least that deep. The charge of −1 may not be stable at all, since the state at a charge of 0 may lie lower.", "Counting from the valence-band top, the study from r²SCAN's energies, in the same gap, has (+1/0) at 5.27 eV; (0/−1) unsettled at 5.69 eV. That study's energy at a charge of 0 isn't plain r²SCAN's, whose self-interaction tends to spread a carrier. The trapped electron's energy is taken from its orbital, as calculated in the same structure without that carrier. Not all of that study's levels are settled.", "At a charge of +1, it has 4 Al at 1.99 to 2.14 Å, where O had 4 Al at 1.87 to 1.99 Å. At a charge of −1, it has 3 Al at 1.89 to 2.08 Å, where O had 4 Al at 1.87 to 1.99 Å (of which 1 Al is now 2.43 Å away), and lies 0.3 Å off the site, and one O atom has moved 1.0 Å towards the defect's site.", "With self-interaction taken out, the study in r²SCAN traps an electron 0.76 eV from the conduction-band bottom, at a charge of 0. Methods can differ by half an eV or more on such a carrier, even on one structure.", "At a charge of −1 the extra electrons spread widely from each of the search's usual starting structures that settled in PBEsol, whose conduction band lies too low. So four distorted starting structures were relaxed again at a k-point where that band lies 0.65 eV higher. The lowest structure that kept those electrons localised was relaxed in r²SCAN at the usual k-point, and kept them there too.", "These further numbers aren't settled. A state at a charge of 0 isn't counted, since a carrier is bound less than in r²SCAN with its self-interaction taken out. If it is counted, then by HSE06's own states, at +1, 0 and −1, (+1/0) lies 0.00 eV inside the conduction band.", "HSE06 often makes so wide a gap too narrow, by a few tenths of an eV or, in the widest, by over 2 eV, so levels may lie further from one edge or both than is given, and one just inside the true gap may be missed."], "on_the_method": {"known_error": "Twenty donors' levels were 0.13 eV from measured ones on average, but the eight deeper than 0.1 eV were 0.3 off and the worst 1.2."}}, "run_times": {"this_property": ["Our DFT code, r²SCAN single point (32 atoms, 36 k-points): 13 s on 16 vCPUs (Intel Xeon).", "Our DFT code, HSE06 single point with band energies (32 atoms, 18 k-points, bands at 1 k-point): 76 s on 16 vCPUs (Intel Xeon).", "Our DFT code, r²SCAN single point with band energies (32 atoms, 60 k-points, bands at 4 k-points): 10 s on 16 vCPUs (Intel Xeon).", "Our DFT code, r²SCAN DFPT Γ-point phonons, permittivity and Born charges with their ground state (32 atoms, 36 k-points, further k-points of its own for the field's response): 1.8 min on 16 vCPUs (AMD EPYC).", "pydefect, finite-size charge corrections, 19 runs: 2 to 4 s each on 4 vCPUs, summing to 40 s.", "Its runs, timed or not, include those on the perfect crystal, and the semilocal search for the defect's structures."]}}